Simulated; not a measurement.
{"formula": "C5H8NO4Tl", "space_group": "P2_1", "property": "band gap", "method": {"name": "HSE06, without phonons or spin–orbit coupling, but for the values that name the coupling", "program": "dft", "known_error": "In our tests on 56 compounds of Tl, Pb or Bi, HSE06 without spin–orbit coupling missed the measured gap by 0.5 eV on average, and was usually too wide."}, "notes": ["The change that spin–orbit coupling makes to the gap is from HSE06 made self-consistent with it.", "HSE06's band edges weren't searched for again with the coupling, so its gap with that may really be narrower.", "In our tests on 16 gaps under 4 eV, HSE06 with the coupling was 0.2 eV narrower than measured on average, and it can be 1 eV narrower in an ionic crystal.", "Coordinates of k are in the reciprocal axes of the conventional cell."], "caution": "The crystal's structure or ground state is in some doubt; see the notes after the results.", "structure": {"cell": {"a": 9.367, "b": 5.289, "c": 15.175, "beta": 104.97}, "sites": [["Tl", "2a", 0.1764, -0.0088, 0.0808], ["Tl", "2a", 0.3138, 0.5004, 0.9097], ["C", "2a", 0.0057, 0.4873, 0.2265], ["C", "2a", 0.0121, 0.7448, 0.2719], ["C", "2a", 0.0485, 0.9915, 0.8767], ["C", "2a", 0.0674, 0.7286, 0.3754], ["C", "2a", 0.226, 0.6287, 0.4045], ["C", "2a", 0.2895, 0.6764, 0.6245], ["C", "2a", 0.4395, 0.8018, 0.6322], ["C", "2a", 0.4509, 0.9975, 0.7877], ["C", "2a", 0.473, 0.3322, 0.2686], ["C", "2a", 0.4753, 0.4975, 0.1104], ["O", "2a", 0.0581, 0.7814, 0.9175], ["O", "2a", 0.0816, 0.1994, 0.9175], ["O", "2a", 0.1742, 0.8061, 0.5916], ["O", "2a", 0.2474, 0.3961, 0.4134], ["O", "2a", 0.2889, 0.455, 0.6528], ["O", "2a", 0.3264, 0.795, 0.4145], ["O", "2a", 0.3378, 0.457, 0.0838], ["O", "2a", 0.4441, 0.0444, 0.9427], ["N", "2a", 0.0648, 0.9827, 0.4166], ["N", "2a", 0.419, 0.0479, 0.5833], ["H", "2a", 0.0059, 0.1061, 0.5986], ["H", "2a", 0.0399, 0.5637, 0.5971], ["H", "2a", 0.0669, 0.8589, 0.7482], ["H", "2a", 0.0836, 0.8729, 0.2459], ["H", "2a", 0.0983, 0.3292, 0.7443], ["H", "2a", 0.1043, 0.9614, 0.4866], ["H", "2a", 0.1141, 0.3952, 0.2433], ["H", "2a", 0.1343, 0.1127, 0.3976], ["H", "2a", 0.3354, 0.9415, 0.7784], ["H", "2a", 0.3671, 0.0156, 0.5158], ["H", "2a", 0.3578, 0.1764, 0.6098], ["H", "2a", 0.3635, 0.407, 0.2667], ["H", "2a", 0.4468, 0.1953, 0.7652], ["H", "2a", 0.4562, 0.142, 0.2395], ["H", "2a", 0.4787, 0.6345, 0.4148], ["H", "2a", 0.5033, 0.6813, 0.598]], "relaxed_in": "r²SCAN+rVV10", "starting_structure": "a measured one from the Crystallography Open Database"}, "values": {"band_gap_eV": 4.68, "gap_type": "indirect", "valence_top_at": "zone-boundary point k = (0, 0.5, 0)", "conduction_bottom_at": "zone-boundary point k = (0.5, 0, 0)", "least_direct_gap_eV": 4.99, "least_direct_gap_at": "zone-boundary point k = (0.5, 0, 0)", "band_gap_with_spin_orbit_eV": 4.51, "least_direct_gap_with_spin_orbit_eV": 4.82}, "ground_state": {"method": "r²SCAN+rVV10", "program": "dft", "energy_above_hull_meV_per_atom": 94, "band_gap_eV": 3.93, "band_gap_with_spin_orbit_eV": 3.77, "magnetic_order": "none"}, "notes_on_the_results": {"notes": ["The remaining notes are on the crystal's structure and ground state.", "The ground state's band edges weren't searched for again with spin–orbit coupling, so its gap with that may be too wide."]}, "run_times": {"this_property": ["HSE06 single point with band energies (76 atoms, 8 k-points, bands at 6 k-points): 45 s on 32 vCPUs (AMD EPYC).", "HSE06 single point (76 atoms, 8 k-points): 25 s on 32 vCPUs (AMD EPYC).", "HSE06+SOC single point (76 atoms, 8 k-points): 2.6 min on 32 vCPUs (AMD EPYC).", "Together these used 2.0 vCPU-hours."]}}